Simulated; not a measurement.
{"formula": "TiZnGa", "space_group": "P-6m2", "property": "relaxed structure and formation energy", "method": {"name": "r²SCAN", "program": "dft", "known_error": "On alloys and other crystals with few anions or none in our tests, it missed measured formation enthalpies by 0.05 eV per atom and volumes by 1.5% on average. Its competing phases and elements may have used any of our builds. Put on one zero, their energies agreed within 0.13 meV per atom in nine of ten, but about one magnetic run in fifty ended in another state."}, "notes": ["A learned potential took the relaxation's first steps, and DFT finished it. No distortion of lower symmetry was looked for, except any that an order of spins or orbitals brings, so the crystal may be unstable against one.", "The hull is built from a list of measured and predicted phases of these elements, in the same method. Most of those were relaxed by a learned potential and then loosely by DFT, which in a few left the potential's cell as it was.", "In our tests the cohesive energies of 22 transition metals missed by 0.4 eV per atom on average, and a compound carries its elements' errors in proportion.", "The states at the Fermi level are averaged over about 0.1 eV.", "The formation energy is relative to ω-Ti (lower in r²SCAN than its usual form), hcp Zn and α-Ga.", "Our list of phases has no other structure of this formula, so none was compared."], "structure": {"cell": {"a": 4.199, "c": 2.958}, "sites": [["Ti", "1a", 0, 0, 0], ["Zn", "1d", "1/3", "2/3", 0.5], ["Ga", "1f", "2/3", "1/3", 0.5]], "relaxed_in": "r²SCAN", "before_relaxation": {"source": "a calculated one from the Alexandria database", "space_group": "P-6m2", "cell": {"a": 4.237, "c": 2.986}, "sites": [["Ti", "1a", 0, 0, 0], ["Zn", "1d", "1/3", "2/3", 0.5], ["Ga", "1f", "2/3", "1/3", 0.5]]}}, "values": {"formation_energy_eV_per_atom": -0.385, "energy_above_hull_meV_per_atom": 40, "cohesive_energy_eV_per_atom": 3.38, "band_gap_eV": 0.0, "states_at_fermi_level_per_eV_per_atom": 0.37, "unenhanced_sommerfeld_coefficient_mJ_per_K2_per_mol_of_atoms": 0.88, "density_g_per_cm3": 6.73, "volume_Å3_per_atom": 15.05, "magnetic_order": "none", "dimensions_of_bonding": 3, "is_polar": false, "nearest_neighbours_Å": {"Zn–Ga": 2.42, "Ti–Zn": 2.84}, "neighbours": {"Ti": "6 Zn at 2.84 Å, 6 Ga at 2.84 Å and 2 Ti at 2.96 Å", "Zn": "3 Ga at 2.42 Å, 6 Ti at 2.84 Å and 2 Zn at 2.96 Å", "Ga": "3 Zn at 2.42 Å, 6 Ti at 2.84 Å and 2 Ga at 2.96 Å"}, "lowest_mixture_of_other_formulas": [{"formula": "TiZn2Ga", "space_group": "P4/mmm", "share_of_atoms": 0.667, "formation_energy_eV_per_atom": -0.374, "structure_is_by_analogy": true}, {"formula": "TiGa", "space_group": "P4/mmm", "share_of_atoms": 0.333, "formation_energy_eV_per_atom": -0.527, "structure_is_from": "the Materials Project"}], "energy_above_that_mixture_meV_per_atom": 40}, "notes_on_the_results": {"notes": ["No lower state came from starting with parallel or opposed spins."]}, "run_times": {"relaxation_and_ground_state": ["The learned potential PET-MAD, first guess at the structure, which DFT may not use (3 atoms): 12 s on 4 vCPUs (Intel Xeon).", "r²SCAN single point, 9 runs: from 4 s (3 atoms, 972 k-points, light settings) to 25 s (6 atoms, 600 k-points, spin-polarised, light settings) on 4 vCPUs (Intel Xeon), summing to 1.7 min.", "r²SCAN relaxation (3 atoms, 1,053 k-points, 5 steps): 11 s on 4 vCPUs (Intel Xeon).", "r²SCAN relaxation (3 atoms, 5,632 k-points, 4 steps): 6 s on 16 vCPUs (Intel Xeon).", "r²SCAN single point with band energies (3 atoms, 1,300 k-points, bands at 368 k-points): 9 s on 4 vCPUs (Intel Xeon).", "Together these used 11 vCPU-minutes."]}}